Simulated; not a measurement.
{"formula": "MnS2", "space_group": "Pa-3", "property": "relaxed structure and ground state", "method": {"name": "AM05", "program": "VASP 6.6.1", "in_general": "The crystal is relaxed with density functional theory in VASP, a plane-wave PAW code, using AM05, a GGA functional, with spin. DFT starts from a learned potential's guess (PET-MAD or PET-OMat) where that lies near the starting structure, and from the starting structure too where the guess goes far. A few collinear magnetic orders are tried wherever a moment survives, and the relaxation keeps the starting symmetry unless such an order lowers it. All this is at 0 K, for perfectly ordered crystals, without zero-point energy, spin–orbit coupling, a Hubbard U or long-range dispersion forces. VASP gives the energies, forces and stresses, and our own optimiser moves the atoms and the cell, with the stress corrected for the finite cutoff.", "caveats": ["The ground state's runs didn't search the filling of the open d or f shell, so a state of lower energy, perhaps with a gap, may have been missed."]}, "values": {"volume_Å3_per_atom": 13.32, "density_g_per_cm3": 4.95, "band_gap_eV": 0.0, "magnetic_order": "ferromagnetic", "net_spin_moment_μB_per_formula_unit": 1.0, "largest_atomic_spin_moment_μB": 1.02}, "structure": {"cell": {"a": 5.427}, "sites": [["Mn", "4a", 0, 0, 0], ["S", "8c", 0.3801, 0.3801, 0.3801]], "relaxed_in": "AM05", "starting_structure": "a measured one from the Crystallography Open Database", "before_relaxation": {"space_group": "Pa-3", "cell": {"a": 6.097}, "sites": [["Mn", "4a", 0, 0, 0], ["S", "8c", 0.4012, 0.4012, 0.4012]]}}, "measured": ["The calculation began from the structure of COD 9008044 (Zeitschrift fur Kristallographie 89 182 1934)."], "notes_on_the_results": {"notes": ["Relaxed MnS₂: space group Pa-3, 12 atoms in the primitive cell, 13.32 Å³ per atom, 4.95 g/cm³", "Neighbours: Mn has 6 S at 2.26 Å [MnS₆ octahedron, angles 85 to 95°]. S has 1 S at 2.25 Å and 3 Mn at 2.26 Å. The shortest Mn–Mn distance is 3.84 Å.", "Elemental S couldn't be calculated in AM05, so there is no formation energy.", "Magnetism: ferromagnetic, with a net moment of 1.00 μB per formula unit (μ₀M = 0.293 T). The moments within atomic spheres, whose radii are about 0.4 of each atom's shortest bond and so grow with it, are Mn 1.02, S −0.05 μB.", "This is the lowest state found from 18 collinear starts. On the structure relaxed from parallel spins, rougher runs with fewer k-points give the states these energies in meV per Mn, by the share of Mn–Mn pairs that are opposed: parallel, 0; 2/3 at 3.84 Å and none at 5.43 Å, +14.5; 1/4 at 3.84 Å and half at 5.43 Å, +17.3; 2/3 at 3.84 Å and 1/3 at 5.43 Å, +18.1. With each relaxed and with the full k-points, the best other state lies 12.8 meV per Mn higher. The list leaves out further states, from +18.8 up.", "The Mn ions lie on a symmetry axis with their d level partly filled, and no run started from a Jahn–Teller distortion that alternates from ion to ion. So AM05 could have missed a gap that needs such a distortion, or an order of the orbitals or charges.", "Band gap (AM05): none, so it is a metal. The density of states at the Fermi level, averaged over about 0.1 eV, is 0.61 per eV per atom. Its spin polarisation is 98%, in favour of the minority spin. It isn't a half-metal: the majority spin has a gap of 0.31 eV, but the Fermi level lies 0.25 eV above it."]}, "run_times": {"this_calculation": ["The learned potential PET-OMat, first guess at the structure, which DFT may not use (12 atoms): 10 s on 4 vCPUs (Intel Xeon).", "VASP, AM05 single point, 11 runs (12 atoms): from 25 s (128 k-points, light settings) to 5.0 min (432 k-points, spin-polarised) on 16 vCPUs, summing to 18 min.", "VASP, AM05 single point, 13 runs (spin-polarised): from 87 s (24 atoms, 4×4×4 k-mesh, light settings) to 29 min (48 atoms, 108 k-points) on 32 vCPUs, summing to 71 min.", "The learned potential PET-OMat, finite-difference Hessian to precondition DFT's relaxation, 7 runs: from 7 s (12 atoms) to 12 s (48 atoms) on 4 vCPUs (Intel Xeon), summing to 67 s.", "VASP, AM05 relaxation, 3 runs (12 atoms, spin-polarised): from 2.2 min (128 k-points, 3 steps) to 7.5 min (5×5×5 k-mesh, 10 steps) on 16 vCPUs, summing to 15 min.", "VASP, AM05 relaxation, 4 runs (spin-polarised): from 8.2 min (24 atoms, 64 k-points, 3 steps) to 38 min (24 atoms, 24 k-points, 18 steps) on 32 vCPUs, summing to 89 min.", "VASP, AM05 single point with band energies (12 atoms, 432 k-points, bands at 67 k-points, spin-polarised): 3.1 min on 16 vCPUs (AMD EPYC).", "Together these used 95 vCPU-hours."]}}